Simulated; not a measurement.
{"formula": "Mn2GeO4", "space_group": "Pnma", "property": "magnetic ground state among collinear orders", "method": {"name": "r²SCAN+U (U = 1.7 eV on Mn)", "program": "dft", "known_error": "On oxides and halides with a U in our tests, it told rightly whether a magnet has a net moment or is an antiferromagnet in 158 of 184, missed measured ordered moments by 0.3 μB on average, and gave an order to 10 of 11 that really have none. Its competing phases and elements may have used one too. Put on one zero, their energies agreed within 0.13 meV per atom in nine of ten, but about one magnetic run in fifty ended in another state."}, "notes": ["The moments are spins alone, and a site's is that within a sphere whose radius is about 0.4 of its atom's shortest bond.", "A label such as Mn1 counts that element's sites, in the structure's order.", "In our tests on oxides of divalent Mn or Ni, the gap in r²SCAN with a U was mostly too narrow, by up to 1.8 eV."], "caution": "Some of these results are doubtful; see the notes after them.", "structure": {"cell": {"a": 10.704, "b": 6.311, "c": 5.067}, "sites": [["Mn", "4a", 0, 0, 0], ["Mn", "4c", 0.2201, 0.25, 0.489], ["Ge", "4c", 0.4031, 0.25, 0.9341], ["O", "4c", 0.0537, 0.25, 0.7198], ["O", "4c", 0.4064, 0.25, 0.2775], ["O", "8d", 0.1652, 0.5295, 0.2743]], "relaxed_in": "r²SCAN+U (U = 1.7 eV on Mn)", "starting_structure": "a calculated one from the Materials Project"}, "values": {"magnetic_order": "antiferromagnetic", "kind_of_order_is_decided_in_this_method": true, "net_moment_μB_per_formula_unit": 0.0, "site_moments_μB": {"Mn1": [4.26, -4.26], "Mn2": [4.23, -4.23], "O2": [0.07, -0.07]}, "list_of_orders": [{"order": "the ground state's order (spins opposed in none of the Mn1–Mn1 pairs at 3.16 Å, all of the Mn1–Mn2 pairs at 3.78 Å and all of the Mn2–Mn2 pairs at 4.10 Å)", "energy_meV_per_magnetic_atom": -21}, {"order": "spins opposed in half of the Mn1–Mn1 pairs at 3.16 Å, 3/4 of the Mn1–Mn2 pairs at 3.78 Å and all of the Mn2–Mn2 pairs at 4.10 Å", "energy_meV_per_magnetic_atom": -19.3}, {"order": "spins opposed in all of the Mn1–Mn1 pairs at 3.16 Å, half of the Mn1–Mn2 pairs at 3.78 Å, all of the Mn2–Mn2 pairs at 4.10 Å, all of the Mn1–Mn1 pairs at 5.94 Å and all at 5.97 Å", "energy_meV_per_magnetic_atom": -18.9}, {"order": "parallel spins", "energy_meV_per_magnetic_atom": 0}]}, "ground_state": {"method": "r²SCAN+U", "program": "dft", "energy_above_hull_meV_per_atom": 0}, "notes_on_the_results": {"notes": ["By their coarse meshes of k-points, the list's energies can be several meV off.", "Spins are parallel out to 3.39 Å, and opposed in all of the Mn1–Mn2 pairs at 3.77 Å and in all at 3.84 Å. The spins form alternating (001) layers, 2.5 Å apart.", "This is the lowest state found from 37 collinear starts. The list's distances and energies, per Mn, are from rougher runs with fewer k-points, on the structure relaxed from parallel spins. With the two compared states relaxed and with the full k-points, this state lies 21 meV per Mn below parallel spins. The list leaves out further states, from −18.8 up."]}}